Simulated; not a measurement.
{"formula": "NbRh3", "space_group": "Pm-3m", "property": "pair of antisites", "of": {"defect": "Nb and Rh on each other's sites", "charge": 0}, "method": {"name": "r²SCAN supercell, relaxed in a fixed cell", "program": "dft", "known_error": "It wasn't checked against measurement; in seven tests a larger cell changed it by up to 0.34 eV, and may change it by more where the two atoms aren't neighbours or leave their sites."}, "notes": ["Two nearby atoms of unlike elements, from among Nb and Rh, were exchanged in a supercell of 48 atoms that repeats every 9.5 Å, and all atoms were relaxed in the fixed cell.", "The remaining notes are on the crystal's structure and ground state.", "A real form can lie above another if it is made at high pressure or temperature. DFT can also misrank two forms, as r²SCAN puts rutile above anatase, and hcp Co above bcc."], "caution": "The crystal's structure or ground state is in some doubt; see the notes after the results.", "values": {"energy_to_exchange_two_nearby_atoms_eV": 2.89}, "structure": {"cell": {"a": 3.866}, "sites": [["Nb", "1a", 0, 0, 0], ["Rh", "3c", 0, 0.5, 0.5]], "relaxed_in": "r²SCAN", "starting_structure": "a measured one from the Crystallography Open Database"}, "ground_state": {"method": "r²SCAN", "program": "dft", "energy_above_hull_meV_per_atom": 7, "magnetic_order": "none"}, "notes_on_the_results": {"notes": ["The pair is Nb–Rh (2.73 Å), whose exchange takes 2.89 eV.", "The mean distance to the atoms that were nearest to each site goes from 2.73 to 2.71 Å with Rh on Nb's site (11 Rh and 1 Nb, which end at 2.53 to 2.79 Å) and from 2.73 to 2.76 Å with Nb on Rh's site (9 Rh and 3 Nb, which end at 2.53 to 3.01 Å).", "A learned potential (PET-OMat) gave DFT its first guess, and found no other low minimum by pushing the atoms around this pair, leaving aside any in which it goes back.", "The remaining notes are on the crystal's structure and ground state.", "The crystal lies 7 meV per atom above another structure of this formula, one from the Materials Project in space group P6_3/mmc."]}, "run_times": {"this_property": ["The learned potential PET-OMat, relaxations of a supercell with an antisite pair (48 atoms, 1 defect position): 19 s on 16 vCPUs (AMD EPYC).", "r²SCAN relaxation in a fixed cell, 2 runs (48 atoms, 3×3×3 k-mesh, 4 steps): 64 to 66 s each on 16 vCPUs (AMD EPYC).", "r²SCAN single point, 3 runs (48 atoms): from 2.3 min (3×3×3 k-mesh, spin-polarised) to 4.0 min (6×6×6 k-mesh) on 16 vCPUs (AMD EPYC), summing to 8.9 min.", "r²SCAN single point, 2 runs (4 atoms): 6 s (324 k-points) and 20 s (2,592 k-points) on 4 vCPUs (AMD EPYC).", "Together these used 3.1 vCPU-hours.", "Its runs, timed or not, include those on the perfect crystal."]}}